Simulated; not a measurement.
{"step": "HCOOH* → HCOO* + H*", "covered_by": "CH2CHCHCH2*, 2 in the cell, or 1.8 a nm²", "face": "Mo(110)", "about": "Part of a network of reactions for the thermal atomic layer deposition of Mo on itself. The slab was cut from the crystal at rev-vdW-DF2's lattice (a = 3.149 Å), and is 6.7 Å thick, with its lowest 50% of atoms held. In rev-vdW-DF2's tests of this slab with Cl, CO and an adatom, a finer k-mesh than the energies' moved an energy of adsorption by up to 0.03 eV (1.5%), a wider cell (where the site was the same) by 0.02 eV (0.8%), and more held layers by 0.02 eV (0.9%), where the percentages are of those energies' mean size. ", "method": "Plane-wave PAW DFT in our DFT code. rev-vdW-DF2 made the structures and vibrations, from starts that learned potentials proposed, and r²SCAN+rVV10, optB88-vdW and RPBE are single points on those structures. optB88-vdW is close kin to rev-vdW-DF2, so their agreement shows little. RPBE has no dispersion, so it binds large fragments too weakly, to the slab and to each other. A star marks what is adsorbed. Energies are electronic, with no zero-point energy unless they say so. PET-MAD ran with D3 dispersion. The slab is Mo64, with its lowest 32 atoms held, in a cell of 1.12 nm² by 22.5 Å, with a dipole correction. Its k-mesh is 2×2 shifted for structures and 3×3 for energies, which are extrapolated from a Gaussian smearing of 0.2 eV. Each energy had a search for lower electronic states. rev-vdW-DF2's also tested for a magnet, and the other methods have spin only where it found one. In a bond or a structure the slab's atoms are marked (s) and the layer's (l), and z is from the slab's highest atom under the layer alone. Atoms count as bonded within 1.22 times the sum of their covalent radii plus 0.1 Å, and hollows of different stacking aren't told apart. Wavenumbers are with the slab held still, so by the reduced mass the stretch of a bond to one of its atoms is too low, by up to about half where that atom is much the lighter. The layer is held still too, so the stretch of a heavy atom's bond to one of its light atoms can be several times too low. The layer's copies are spectators, and whatever the equation names is added to them. Every structure has that same count, which stay whole on the slab but are arranged anew, and its energy is taken against the layer alone, as its own search arranged it, which needn't be the lowest way. What is added can squeeze the spectators into the rest of a small cell, which can cost more than on a wide face at this coverage. Only a metal atom that is added, bare or in a complex, may bond to spectators, and not if one of its ligands is their like. Any other bond to one counts as another species, and so as another step. Whether such a layer would form, or last at a process's temperature, isn't tested here. Each reactant and product is at its lowest found, in a cell of its own with the whole layer.", "the_layer_alone_in_rev-vdW-DF2": {"copies_by_their_bonds": {"C to 2 Mo (×4); H to 1 Mo": 1, "C to 1 Mo; C to 2 Mo (×2); C to 3 Mo; H to 1 Mo (×2)": 1}}, "search": "The learned potential PET-MAD began 18 scans and 40 guesses with the bonds half made, tried tops in 64 further arrangements of the spectators, and refined the lowest. DFT tried 3 of its lowest paths, and a lower one may exist. Moves between sites, of the spectators too, are taken to be faster than the step.", "known_errors": ["Against 15 barriers of small molecules on Ru, Rh, Ir and NiAl, derived from measurements (three are those of functionals that match molecular beams, one of them RPBE), the mean absolute error was 0.41 eV (46% of the mean size) in rev-vdW-DF2, 0.50 (55%) in r²SCAN+rVV10, 0.35 (39%) in optB88-vdW and 0.16 (18%) in RPBE. On average rev-vdW-DF2 put the 7 from the gas 0.56 eV (77%) too low, the 5 splittings on the surface 0.29 eV (31%) too low and the 3 recombinations 0.28 eV (22%) too high. In rev-vdW-DF2, 29 differences between them of over 0.2 eV (0.87 on average) were 58% off, and 86% had the right sign. So rev-vdW-DF2 missed our pass mark (0.2 eV and 25%, with differences under 50% off and 85% right in sign). RPBE met it. Trends between faces are barely tested. No measured case had a halogen, a precursor or a large ligand, or was on Mo or a silicide.", "That check is of clean faces. Among spectators only two values were checked, water's binding among O on Ru and CO's barrier to burning among O on Rh (with 0.44 of a layer, against the measured 0.5), and the mean absolute error was 0.18 eV (20% of the mean size) in rev-vdW-DF2, 0.33 (37%) in r²SCAN+rVV10, 0.18 (21%) in optB88-vdW and 0.27 (30%) in RPBE. These are too few for a pass.", "A lower arrangement may exist. A fragment that is no step's reactant has seldom had such a start.", "Of 161 random states and tops on covered faces, a search twice as long from another seed found one lower by over 0.1 eV for 29 (18%), by 1.12 eV at most, and only a higher one for 25. It found one for 1 of the 2 that had none.", "In 14 random cases with no spin in the narrower cells, VASP's r²SCAN+rVV10 gave the saddles' heights over their two ends within 0.008 eV of this program's on average (1.0% of their mean size), and 0.04 eV at worst."], "outcome": "The top is a saddle that was converged on DFT's forces, with a negative curvature along its mode. DFT relaxations from its two sides gave the structures before and after it. Those could stop at 0.05 eV/Å, so either may be a shelf and no true minimum.", "top_above_the_reactants_eV": {"covered": {"rev-vdW-DF2": 0.52, "r²SCAN+rVV10": 0.51, "optB88-vdW": 0.59, "RPBE": 0.54, "range": "0.08 eV, 15% of their mean size (0.08 eV without RPBE)"}, "clean": {"rev-vdW-DF2": 0.6, "r²SCAN+rVV10": 0.62, "optB88-vdW": 0.68, "RPBE": 0.6}}, "top_above_the_free_molecule_eV": {"covered": {"rev-vdW-DF2": -1.11, "r²SCAN+rVV10": -1.35, "optB88-vdW": -1.1, "RPBE": 0.01, "range": "1.36 eV, 152% of their mean size (0.25 eV without RPBE)", "signs": "too near zero to tell"}, "clean": {"rev-vdW-DF2": -1.09, "r²SCAN+rVV10": -1.32, "optB88-vdW": -1.04, "RPBE": -0.07}}, "top_above_the_products_eV": {"covered": {"rev-vdW-DF2": 1.97, "r²SCAN+rVV10": 2.14, "optB88-vdW": 1.94, "RPBE": 1.82, "range": "0.32 eV, 16% of their mean size (0.20 eV without RPBE)"}, "clean": {"rev-vdW-DF2": 1.74, "r²SCAN+rVV10": 1.86, "optB88-vdW": 1.79, "RPBE": 1.66}}, "reaction_energy_eV": {"covered": {"rev-vdW-DF2": -1.45, "r²SCAN+rVV10": -1.62, "optB88-vdW": -1.35, "RPBE": -1.28, "range": "0.34 eV, 24% of their mean size (0.27 eV without RPBE)", "signs": "agree"}, "clean": {"rev-vdW-DF2": -1.14, "r²SCAN+rVV10": -1.24, "optB88-vdW": -1.11, "RPBE": -1.06}}, "rise_of_the_top_from_the_clean_face_eV": {"rev-vdW-DF2": -0.02, "r²SCAN+rVV10": -0.03, "optB88-vdW": -0.06, "RPBE": 0.08, "range": "0.14 eV, of values near zero (0.04 eV without RPBE)", "signs": "differ, but only by RPBE's"}, "rates": {"about": "By transition-state theory, at kT/h over the highest in free energy of the top and the two sides, with no tunnelling, diffusion or count of equivalent paths. Where two fragments meet, a constant is per site, and is to be multiplied by both coverages. The adsorbate's atoms vibrate harmonically on a rigid slab, with imaginary modes and those under 50 cm⁻¹ raised to that, which understates the entropy of what is loosely bound. They leave out the layer's own vibrations and the entropy of its arrangements.", "°C": [200, 300, 400], "forward": {"rev-vdW-DF2_zero_point_change_to_the_top_eV": -0.17, "rev-vdW-DF2_prefactor_over_the_top_at_300_°C_per_s": "9.6e+12", "log10_rate_constant_per_s": {"rev-vdW-DF2": [9.2, 9.9, 10.4], "r²SCAN+rVV10": [9.2, 9.9, 10.4], "optB88-vdW": [8.4, 9.2, 9.8], "RPBE": [9.0, 9.7, 10.2], "range": [0.8, 0.7, 0.6], "range_without_RPBE": [0.8, 0.7, 0.6]}}, "backward": {"rev-vdW-DF2_zero_point_change_to_the_top_eV": -0.05, "rev-vdW-DF2_prefactor_over_the_top_at_300_°C_per_s": "1.6e+13", "log10_rate_constant_per_s": {"rev-vdW-DF2": [-7.3, -3.6, -1.1], "r²SCAN+rVV10": [-9.1, -5.1, -2.4], "optB88-vdW": [-7.0, -3.4, -0.9], "RPBE": [-5.7, -2.3, 0.0], "range": [3.4, 2.8, 2.4], "range_without_RPBE": [2.1, 1.7, 1.5]}}, "from_the_gas": {"about": "Of an ideal gas that is trapped at every collision, and then either leaves or takes this step, on 15 sites a nm². It assumes a free way to where the path begins, which may be a ready hole in the layer, so the real chance may be orders of magnitude lower.", "collisions_per_site_and_s_at_10_Pa": [12000.0, 11000.0, 10000.0], "log10_chance_per_collision_if_the_way_in_is_free": {"rev-vdW-DF2": [0.0, 0.0, 0.0], "r²SCAN+rVV10": [0.0, 0.0, 0.0], "optB88-vdW": [0.0, 0.0, 0.0], "RPBE": [-3.4, -3.6, -3.7], "range": [3.4, 3.6, 3.7], "range_without_RPBE": [0.0, 0.0, 0.0]}}}, "in_rev-vdW-DF2": {"apart": {"HCOOH*": "O to 2 Mo; C to 1 Mo; O to 1 Mo", "H*": "H to 3 Mo", "HCOO*": "O to 2 Mo (×2); C to 2 Mo"}, "along_the_path": {"before": {"eV_against_the_top_on_the_structures_mesh": -0.33, "parting_O4–H5_Å": 0.98, "bonded": "O to 2 Mo; C to 2 Mo; O to 1 Mo"}, "top": {"eV_against_the_top_on_the_structures_mesh": 0.0, "parting_O4–H5_Å": 1.24, "bonded": "O to 2 Mo; C to 2 Mo; O to 1 Mo; H to 1 Mo"}, "after": {"eV_against_the_top_on_the_structures_mesh": -1.56, "parting_O4–H5_Å": 2.69, "bonded": "O to 2 Mo (×2); C to 2 Mo; H to 3 Mo"}}, "at_the_top": {"bonds_to_the_slab_Å": {"O1–Mo(s)": [2.11, 2.23], "C2–Mo(s)": [2.4, 2.61], "O4–Mo(s)": [2.2], "H5–Mo(s)": [2.02]}, "own_bonds_Å": {"O1–C2": 1.39, "C2–H3": 1.1, "C2–O4": 1.39, "O4–H5": 1.24}, "bader_charge_e": -1.19, "bader_charges_e": {"O1": -1.08, "C2": 0.72, "H3": 0.05, "O4": -1.03, "H5": 0.15}, "work_function_eV": {"the_layer_alone": 3.87, "with_it": 3.89}, "wavenumbers_cm-1": "1279i 125 159 224 312 376 434 586 842 895 1019 1085 1219 1286 2939", "to_the_nearest_spectators_Å": ["O4–H(l) 2.41", "C2–H(l) 2.90"], "structure_Å": "O1 0.00 0.00 1.61; C2 1.37 -0.01 1.84; H3 1.65 -0.63 2.70; O4 1.90 1.27 1.99; H5 1.18 2.06 1.37; Mo(s) 0.50 -1.21 -0.05; Mo(s) -0.55 1.36 -0.07; Mo(s) 2.31 1.38 -0.17; H(l) 3.71 2.79 2.48; H(l) 4.15 -0.43 2.51"}}, "doubts": ["The barrier to getting through the layer from the gas has no estimate here, and may be what limits this step."], "run_times": ["a search for a fragment's layers with the learned potential PET-MAD (114 atoms): 840 s on 16 vCPUs (AMD EPYC).", "anneals by molecular dynamics, and relaxations with a learned potential, and not DFT (84 atoms): 120 s on one shared H100.", "relaxations with a learned potential, and not DFT (84 atoms): 2 s on one shared H100.", "rev-vdW-DF2 relaxation of a slab in our DFT code, 4 runs (84 atoms): 75 to 103 s each on 16 vCPUs (AMD EPYC).", "rev-vdW-DF2 single point on a slab in our DFT code, with a search for lower electronic states, 4 runs (84 to 89 atoms): 33 to 390 s each on 16 vCPUs (AMD EPYC).", "a search for a fragment's poses with the learned potential PET-MAD (69 atoms): 295 s on 16 vCPUs (AMD EPYC).", "a search for a step's saddles with the learned potential PET-MAD, 2 runs (69 to 89 atoms): 692 to 939 s each on 16 vCPUs (AMD EPYC, Intel Xeon).", "a search for a fragment's poses among spectators with the learned potential PET-MAD (89 atoms): 507 s on 16 vCPUs (AMD EPYC).", "rev-vdW-DF2 search for a saddle and its ends in our DFT code, with the learned potential PET-MAD choosing the steps (89 atoms): 704 s on 16 vCPUs (AMD EPYC).", "r²SCAN+rVV10 single point on a slab in our DFT code, with a search for lower electronic states, 2 runs (84 to 89 atoms): 162 to 206 s each on 16 vCPUs (AMD EPYC).", "optB88-vdW single point on a slab in our DFT code, with a search for lower electronic states, 2 runs (84 to 89 atoms): 67 to 70 s each on 16 vCPUs (AMD EPYC, Intel Xeon).", "RPBE single point on a slab in our DFT code, with a search for lower electronic states, 2 runs (84 to 89 atoms): 57 to 85 s each on 16 vCPUs (AMD EPYC, Intel Xeon).", "rev-vdW-DF2 force constants of an adsorbate by finite differences in our DFT code (89 atoms): 828 s on 16 vCPUs (Intel Xeon)."]}